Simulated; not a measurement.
{"material": "amorphous Ge₃₂Te₆₈", "family": "selector and phase-change alloys", "design": {"base": "Te", "second": "Ge", "second_percent": 32, "third": null, "third_percent": 0, "fourth": null, "fourth_percent": 0}, "nominal_atomic_percent": {"Ge": 32.0, "Te": 68.0}, "method": "One cell of this glass, which learned potentials quenched from the melt and DFT then relaxed. One cell's values scatter about the glass's. The melts were cooled under a load, which was chosen to bring six trial glasses near their measured densities. So fast a quench leaves more disorder than a real glass has, and the composition may really crystallise or unmix. VASP then calculated the cells in r²SCAN+rVV10 at one k-point, without spin. A cell counts as relaxed if no force is over 0.15 eV/Å. A learned potential proposes how the ions follow a strain or a field, and directions in which it slides are pinned. That can leave one cell's modulus a fifth too high. The moduli are Voigt's averages, an upper bound. Neighbours are counted within 0.4 Å of the sum of their covalent radii but not across four-membered rings, and their means are over the atoms. The mean bond length averages each kind of bond's median. The formation energy is from the elements' crystals and molecules, whose runs had their own cutoff and k-meshes, with no correction. The electrons' responses are plain r²SCAN's. The spectrum is of independent electrons on a finer mesh, with the empty bands raised by HSE06's shift. Tauc's line is fitted where α is 100,000 to 400,000 per cm. The index is at 1550 nm, from that spectrum alone. The index leaves out the defects' absorption, below the Tauc gap or under 0.25 eV in r²SCAN. A nearly gapless cell's index can be a fifth from the others'.", "check_against_measurements": {"summary": "Against measurements on chalcogenide films and glasses, this method's mean error, and its root-mean-square error in a change, were: density 3% low and 4% (32 cases, and 1 with no value); Young's modulus 14% low and 20% (32 cases); index 7% high and 11% (18 cases); dielectric constant κ 4% high and 24% (8 cases, and 2 with no value); Tauc gap 22% low and 29% (27 cases). Over amorphous materials of all sorts, they were 1% high and 2% for 50 bond lengths, and 1% high and 13% for 53 coordination numbers. Between like materials the Tauc gap did no better than predicting no change. There were too few cases to judge dielectric constant κ. No formation energy or thermal conductivity was compared.", "properties": {"density": {"bar": "met", "least_change_taken_as_resolved": "10%"}, "Young's modulus": {"bar": "missed, with an error in a change of 20%, against a bar of 13% and 44% for predicting no change", "least_change_taken_as_resolved": "22%"}, "refractive index": {"bar": "missed, with an error in a change of 11%, against a bar of 3.5% and 22% for predicting no change", "least_change_taken_as_resolved": "13%"}, "mean bond length": {"bar": "missed, with an error in a change of 2.7% among films, against a bar of 2% and 22% for predicting no change", "least_change_taken_as_resolved": "4%"}, "mean coordination number": {"bar": "missed, with an error in a change of 13% (15% among films), against a bar of 10% and 69% for predicting no change", "least_change_taken_as_resolved": "17%"}}, "failed": {"Tauc gap, between like materials": "an error in a change of 29%, against a bar of 9% and 24% for predicting no change"}}, "atoms_in_the_cell": {"Ge": 32, "Te": 68}, "density_g_per_cm3": 5.649, "youngs_modulus_gpa": 25.182, "mean_coordination": 2.74, "mean_bond_length_angstrom": 2.742, "formation_energy_ev_per_atom": 0.061, "bulk_modulus_gpa": 19.75, "shear_modulus_gpa": 9.78, "failures": [], "structure_from_the_learned_potential": {"cubic_cell_side_angstrom": 14.729, "positions_angstrom": {"Ge": [[7.807, 2.091, 6.866], [0.395, 4.079, 6.605], [10.63, 1.531, 9.555], [2.437, 5.348, 9.277], [0.088, 4.201, 1.739], [1.895, 0.855, 5.924], [1.289, 12.66, 11.759], [0.938, 8.115, 6.658], [11.684, 13.758, 12.651], [2.664, 2.496, 4.104], [4.078, 12.913, 14.3], [13.553, 9.123, 0.458], [10.3, 8.305, 5.67], [7.383, 8.672, 3.331], [8.141, 13.402, 13.397], [10.875, 12.869, 1.265], [1.964, 12.222, 7.267], [2.943, 12.629, 3.406], [12.472, 8.29, 12.215], [0.144, 12.694, 0.737], [5.921, 8.918, 9.581], [14.072, 12.188, 4.789], [6.229, 1.918, 0.027], [9.18, 7.364, 11.111], [9.532, 11.849, 4.536], [3.299, 8.78, 9.479], [10.091, 5.968, 2.434], [7.172, 2.21, 10.858], [11.561, 5.234, 5.722], [3.261, 1.715, 12.082], [5.386, 4.894, 12.524], [6.923, 13.538, 2.051]], "Te": [[5.752, 0.396, 12.556], [5.286, 2.415, 4.183], [2.474, 14.297, 9.912], [13.051, 6.013, 11.179], [3.658, 11.083, 12.175], [13.726, 3.741, 14.054], [6.669, 11.63, 0.273], [13.036, 2.454, 9.295], [9.766, 1.793, 4.509], [7.968, 13.324, 9.125], [12.788, 2.914, 6.075], [2.509, 10.993, 0.738], [11.962, 2.527, 2.819], [9.982, 10.724, 6.917], [5.139, 9.886, 2.702], [10.575, 3.811, 0.842], [3.942, 3.568, 14.275], [0.617, 8.156, 2.108], [3.776, 6.967, 7.584], [2.316, 7.137, 11.41], [7.374, 7.824, 5.874], [7.882, 8.489, 13.143], [7.203, 13.017, 4.596], [1.687, 14.534, 13.673], [4.943, 7.462, 12.571], [4.22, 5.927, 1.89], [7.757, 4.205, 13.222], [9.194, 4.664, 4.684], [9.608, 9.969, 2.708], [0.573, 14.015, 3.061], [10.047, 1.07, 12.06], [11.051, 6.746, 7.771], [13.022, 11.034, 2.098], [14.507, 9.79, 12.867], [8.788, 0.233, 0.91], [0.959, 3.629, 12.01], [9.124, 3.51, 8.731], [0.673, 9.809, 8.808], [14.631, 6.042, 8.213], [10.354, 11.668, 13.37], [13.158, 8.809, 5.381], [14.565, 14.05, 6.789], [6.219, 10.052, 7.115], [7.404, 6.727, 9.333], [1.839, 2.163, 1.652], [10.46, 5.192, 11.883], [13.224, 13.148, 10.691], [1.652, 6.113, 0.537], [7.345, 10.484, 11.254], [13.027, 6.365, 3.876], [5.722, 3.761, 6.622], [1.956, 2.511, 7.989], [12.618, 14.687, 0.182], [4.695, 0.153, 1.777], [1.837, 4.904, 4.603], [7.521, 6.639, 1.669], [3.847, 7.768, 3.897], [4.89, 3.706, 10.268], [3.852, 13.916, 5.905], [10.304, 14.216, 7.983], [4.546, 12.348, 9.834], [14.404, 1.09, 11.32], [10.861, 9.239, 10.378], [1.714, 10.691, 4.99], [11.412, 7.809, 14.592], [12.871, 10.937, 7.55], [6.228, 0.704, 8.549], [11.295, 13.705, 4.11]]}}, "structure_relaxed_by_dft": {"cubic_cell_side_angstrom": 14.788, "positions_angstrom": {"Ge": [[7.782, 2.021, 6.88], [0.405, 4.203, 6.562], [10.678, 1.473, 9.663], [2.326, 5.538, 9.244], [14.767, 4.202, 1.922], [1.855, 0.966, 5.96], [1.288, 12.613, 11.72], [0.831, 8.53, 6.937], [11.798, 13.744, 12.706], [2.641, 2.588, 4.102], [4.099, 12.982, 14.302], [13.597, 9.203, 0.593], [10.303, 8.289, 5.608], [7.413, 8.694, 3.09], [8.257, 13.504, 13.375], [10.897, 12.876, 1.204], [2.094, 12.512, 7.504], [2.998, 12.774, 3.416], [12.586, 8.379, 12.334], [0.028, 12.781, 0.811], [5.908, 8.8, 9.432], [14.325, 12.23, 4.901], [6.362, 1.88, 0.046], [9.275, 7.3, 11.113], [9.556, 11.802, 4.525], [3.209, 9.04, 9.528], [10.133, 5.793, 2.232], [7.031, 2.082, 10.831], [11.627, 5.181, 5.56], [3.205, 1.812, 12.35], [5.438, 4.832, 12.581], [6.954, 13.497, 2.023]], "Te": [[5.766, 0.307, 12.709], [5.269, 2.39, 4.303], [2.551, 14.38, 9.991], [13.297, 6.139, 11.254], [3.759, 11.093, 12.268], [13.71, 3.716, 14.229], [6.748, 11.648, 0.189], [13.033, 2.536, 9.389], [9.915, 1.684, 4.419], [8.129, 13.36, 9.384], [12.959, 2.906, 5.973], [2.522, 11.202, 0.932], [12.085, 2.586, 2.809], [9.879, 10.659, 6.951], [5.13, 9.862, 2.337], [10.576, 3.577, 0.679], [4.018, 3.611, 14.45], [0.708, 8.361, 2.182], [3.464, 7.286, 7.498], [2.229, 7.288, 11.381], [7.404, 7.809, 5.685], [7.856, 8.492, 13.06], [7.162, 12.86, 4.554], [1.649, 14.469, 13.701], [4.947, 7.417, 12.462], [4.117, 5.983, 1.894], [7.845, 4.135, 13.207], [9.238, 4.577, 4.568], [9.746, 9.924, 2.679], [0.573, 14.111, 3.133], [10.165, 1.038, 12.217], [11.001, 6.616, 7.658], [12.996, 11.122, 2.231], [14.54, 9.972, 13.073], [8.809, 0.208, 0.923], [0.993, 3.642, 12.183], [9.054, 3.376, 8.876], [0.536, 10.058, 9.115], [14.599, 6.158, 8.184], [10.468, 11.64, 13.44], [13.169, 8.911, 5.49], [14.677, 14.127, 6.889], [6.226, 9.993, 7.004], [7.56, 6.698, 9.207], [1.79, 2.194, 1.659], [10.71, 5.226, 11.93], [13.336, 13.248, 10.698], [1.523, 6.147, 0.637], [7.39, 10.397, 11.07], [12.99, 6.51, 3.767], [5.768, 3.835, 6.69], [1.957, 2.654, 7.997], [12.685, 14.724, 0.188], [4.765, 0.147, 1.822], [1.847, 5.026, 4.569], [7.604, 6.55, 1.526], [3.84, 7.924, 3.852], [4.728, 3.532, 10.387], [3.873, 14.138, 6.015], [10.357, 14.234, 8.055], [4.721, 12.486, 10.034], [14.468, 1.158, 11.34], [10.93, 9.261, 10.485], [1.957, 10.772, 5.197], [11.608, 7.685, 14.691], [12.676, 10.943, 7.589], [6.221, 0.482, 8.609], [11.327, 13.697, 4.164]]}}, "run_times": ["melt and quench on a learned NEP in LAMMPS, and an anneal on PET-MAD-S 1.6, 6 runs (100 atoms): 1,688 to 1,781 s each on 4 vCPUs (AMD EPYC).", "r²SCAN+rVV10 relaxation in VASP, 6 runs (100 atoms): 797 to 2,290 s each on 16 vCPUs (AMD EPYC, Intel Xeon).", "r²SCAN response to a field in VASP, with no result, 2 runs: 4,259 to 9,806 s each on 16 vCPUs (AMD EPYC, Intel Xeon).", "r²SCAN+rVV10 elastic constants in VASP, 6 runs (100 atoms): 822 to 1,827 s each on 16 vCPUs (AMD EPYC, Intel Xeon).", "HSE06 levels in VASP, 4 runs (100 atoms): 143 to 244 s each on 16 vCPUs (AMD EPYC, Intel Xeon).", "r²SCAN optical spectrum in VASP, 4 runs (100 atoms): 367 to 721 s each on 16 vCPUs (AMD EPYC, Intel Xeon).", "r²SCAN response to a field in VASP, 2 runs (100 atoms): 1,890 to 2,970 s each on 16 vCPUs (AMD EPYC, Intel Xeon).", "r²SCAN+rVV10 force constants in VASP, 2 runs (100 atoms): 653 to 911 s each on 16 vCPUs (AMD EPYC, Intel Xeon)."]}